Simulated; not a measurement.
{"formula": "In4GeS3", "space_group": "Pmmn", "property": "phonon spectrum", "method": {"name": "harmonic phonons by finite displacements in r²SCAN+rVV10", "program": "Our DFT code for the forces and phonopy 4.13 for the interpolation, with our own scripts for the force constants and sums", "known_error": "In our tests of r²SCAN, 11 of 136 crystals with a measured structure had an imaginary mode, and in 7 crystals whose lowest mode was at 20i to 73i cm⁻¹, VASP's lay within 9 cm⁻¹ of it."}, "notes": ["The force constants are from frozen waves at 8 distinct wavevectors, on a superlattice that is at least 11 Å across. The softest waves were calculated again with more k-points.", "The electrons are smeared by 0.15 eV, which weakens any anomaly that comes from the Fermi surface.", "The zone's boundary is listed only where a wave doubles the cell.", "In a metal an imaginary mode can depend on the functional: in our test on a compound without moments, one of about 70i cm⁻¹ in r²SCAN was a real 75 in PBEsol.", "The k-points can move a metal's low modes far: in our tests a denser mesh raised one by half in one metal, and made a large imaginary one real in another.", "The dispersion's lines are in the reciprocal axes of the conventional cell, and run from Γ up to the wave that doubles the primitive cell. A point with * is interpolated, which is least sure for the lowest branches, and can make a real mode imaginary.", "A negative frequency is an imaginary one.", "Wavevectors q are in the reciprocal axes of the conventional cell."], "caution": "Some of these results are doubtful; see the notes after them.", "structure": {"origin_choice": 2, "cell": {"a": 5.562, "b": 8.471, "c": 8.628}, "sites": [["In", "2a", 0.25, 0.25, 0.1874], ["In", "2b", 0.25, 0.75, 0.1285], ["In", "4e", 0.25, 0.0239, 0.6604], ["Ge", "2a", 0.25, 0.25, 0.8748], ["S", "2b", 0.25, 0.75, 0.7927], ["S", "4e", 0.25, -0.0035, 0.3605]], "relaxed_in": "r²SCAN+rVV10", "starting_structure": "a calculated one from the Alexandria database"}, "values": {"has_imaginary_modes": true, "most_imaginary_frequency_cm-1": -16, "most_imaginary_at": "q = (0, 0, 1/2)", "highest_frequency_cm-1": 280, "optical_frequencies_at_gamma_cm-1": [14, 16, 42, 54, 56, 56, 57, 60, 61, 66, 68, 70, 72, 73, 73, 89, 97, 103, 109, 121, 123, 136, 163, 164, 167, 171, 174, 181, 190, 195, 196, 197, 198, 203, 204, 208, 217, 223, 223, 239, 242, 242, 261, 265, 265], "frequencies_at_zone_boundary_cm-1": {"q = (0, 0, 1/2)": [-16, 17, 22, 31, 41, 43, 55, 56, 56, 59, 60, 66, 67, 70, 74, 75, 76, 83, 88, 90, 99, 99, 125, 130, 135, 162, 163, 163, 167, 167, 167, 189, 195, 197, 200, 202, 205, 218, 221, 222, 226, 229, 233, 241, 242, 245, 263, 272], "q = (0, 1/2, 0)": [1, 1, 36, 36, 40, 40, 56, 56, 56, 56, 64, 64, 70, 70, 71, 71, 73, 73, 85, 85, 106, 106, 127, 127, 135, 135, 164, 164, 179, 179, 182, 182, 196, 196, 198, 198, 204, 204, 204, 204, 228, 228, 235, 235, 256, 256, 277, 277], "q = (0, 1/2, 1/2)": [25, 25, 32, 32, 47, 47, 49, 49, 64, 64, 64, 64, 73, 73, 74, 74, 79, 79, 88, 88, 95, 95, 118, 118, 144, 144, 162, 162, 167, 167, 179, 179, 193, 193, 206, 206, 210, 210, 216, 216, 221, 221, 236, 236, 248, 248, 280, 280], "q = (1/2, 0, 0)": [45, 45, 54, 54, 58, 58, 60, 60, 61, 61, 68, 68, 77, 77, 96, 96, 126, 126, 126, 126, 127, 127, 139, 139, 145, 145, 165, 165, 179, 179, 186, 186, 194, 194, 195, 195, 202, 202, 205, 205, 215, 215, 238, 238, 253, 253, 263, 263], "q = (1/2, 0, 1/2)": [46, 46, 53, 53, 59, 59, 60, 60, 65, 65, 67, 67, 70, 70, 112, 112, 124, 124, 124, 124, 127, 127, 131, 131, 146, 146, 165, 165, 168, 168, 193, 193, 194, 194, 199, 199, 200, 200, 214, 214, 223, 223, 232, 232, 243, 243, 264, 264], "q = (1/2, 1/2, 0)": [55, 55, 58, 58, 61, 61, 62, 62, 65, 65, 70, 70, 74, 74, 99, 99, 112, 112, 128, 128, 129, 129, 138, 138, 146, 146, 160, 160, 175, 175, 186, 186, 193, 193, 199, 199, 203, 203, 208, 208, 211, 211, 244, 244, 246, 246, 277, 277], "q = (1/2, 1/2, 1/2)": [57, 57, 58, 58, 58, 58, 62, 62, 64, 64, 68, 68, 72, 72, 110, 110, 121, 121, 125, 125, 127, 127, 130, 130, 142, 142, 164, 164, 164, 164, 194, 194, 194, 194, 201, 201, 202, 202, 209, 209, 217, 217, 229, 229, 247, 247, 276, 276]}, "dispersion_cm-1": {"(ζ, 0, 0)": {"ζ = 0": [0, 0, 0, 14, 16, 42, 54, 56, 56, 57, 60, 61, 66, 68, 70, 72, 73, 73, 89, 97, 103, 109, 121, 123, 136, 163, 164, 167, 171, 174, 181, 190, 195, 196, 197, 198, 203, 204, 208, 217, 223, 223, 239, 242, 242, 261, 265, 265], "ζ = 1/4*": [26, 32, 37, 37, 50, 56, 60, 60, 60, 65, 69, 70, 70, 72, 77, 78, 83, 91, 107, 113, 119, 125, 131, 138, 158, 164, 166, 169, 176, 178, 181, 181, 187, 192, 192, 198, 198, 198, 208, 214, 214, 230, 232, 241, 247, 261, 262, 264], "ζ = 1/2": [45, 45, 54, 54, 58, 58, 60, 60, 61, 61, 68, 68, 77, 77, 96, 96, 126, 126, 126, 126, 127, 127, 139, 139, 145, 145, 165, 165, 179, 179, 186, 186, 194, 194, 195, 195, 202, 202, 205, 205, 215, 215, 238, 238, 253, 253, 263, 263]}, "(0, ζ, 0)": {"ζ = 0": [0, 0, 0, 14, 16, 42, 54, 56, 56, 57, 60, 61, 66, 68, 70, 72, 73, 73, 89, 97, 103, 109, 121, 123, 136, 163, 164, 167, 171, 174, 181, 190, 195, 196, 197, 198, 203, 204, 208, 217, 223, 223, 239, 242, 242, 261, 265, 265], "ζ = 1/4*": [-7, 13, 20, 29, 29, 45, 47, 54, 57, 61, 63, 65, 66, 69, 72, 72, 73, 73, 80, 94, 106, 107, 123, 124, 133, 150, 162, 168, 176, 180, 183, 185, 191, 198, 198, 200, 202, 202, 206, 212, 225, 229, 233, 238, 250, 261, 270, 271], "ζ = 7/24*": [-8, 12, 23, 32, 32, 46, 46, 55, 57, 62, 64, 66, 66, 69, 72, 72, 73, 74, 78, 93, 106, 107, 123, 126, 132, 148, 162, 168, 177, 180, 182, 188, 190, 197, 199, 200, 201, 202, 205, 211, 226, 230, 232, 238, 251, 261, 272, 273], "ζ = 1/2": [1, 1, 36, 36, 40, 40, 56, 56, 56, 56, 64, 64, 70, 70, 71, 71, 73, 73, 85, 85, 106, 106, 127, 127, 135, 135, 164, 164, 179, 179, 182, 182, 196, 196, 198, 198, 204, 204, 204, 204, 228, 228, 235, 235, 256, 256, 277, 277]}, "(0, 0, ζ)": {"ζ = 0": [0, 0, 0, 14, 16, 42, 54, 56, 56, 57, 60, 61, 66, 68, 70, 72, 73, 73, 89, 97, 103, 109, 121, 123, 136, 163, 164, 167, 171, 174, 181, 190, 195, 196, 197, 198, 203, 204, 208, 217, 223, 223, 239, 242, 242, 261, 265, 265], "ζ = 1/4*": [-12, 15, 19, 25, 32, 45, 51, 55, 56, 58, 58, 61, 66, 68, 71, 74, 74, 78, 89, 97, 102, 109, 116, 126, 137, 163, 163, 164, 168, 169, 178, 192, 194, 196, 197, 200, 204, 208, 218, 221, 222, 225, 239, 240, 242, 257, 263, 267], "ζ = 1/2": [-16, 17, 22, 31, 41, 43, 55, 56, 56, 59, 60, 66, 67, 70, 74, 75, 76, 83, 88, 90, 99, 99, 125, 130, 135, 162, 163, 163, 167, 167, 167, 189, 195, 197, 200, 202, 205, 218, 221, 222, 226, 229, 233, 241, 242, 245, 263, 272]}}, "density_of_states": {"bin_width_cm-1": 20, "percent_of_modes": [1, 4, 11, 17, 4, 6, 7, 3, 10, 11, 10, 6, 5, 4], "percent_imaginary": 0.1}, "mean_frequency_cm-1": null, "zero_point_energy_meV_per_atom": null, "vibrational_entropy_J_per_K_mol_atoms": null, "isochoric_heat_capacity_J_per_K_mol_atoms": null}, "ground_state": {"method": "r²SCAN+rVV10", "program": "our DFT code", "energy_above_hull_meV_per_atom": 125, "magnetic_order": "none"}, "notes_on_the_results": {"notes": ["There are imaginary modes at 1 of the 8 wavevectors that were calculated. The lowest calculated mode is 16i cm⁻¹ at q = (0, 0, 1/2). It has 70% of its kinetic energy on In, 16% on Ge and 14% on S, and moves the atoms mostly along b. So the crystal, as calculated, would probably distort at 0 K, unless zero-point motion prevents it. Heat can make such a structure stable, which harmonic phonons can't show.", "The sums over the modes don't count as values, since they need every mode to be real. With every imaginary mode taken as a real one of the same size, the sums over the zone give a mean frequency of 141 cm⁻¹, a zero-point energy of 26.2 meV per atom, and at 298 K an entropy of 39.4 and a heat capacity of 23.8 J/(K·mol of atoms)."]}, "run_times": {"this_property": ["Our DFT code, r²SCAN+rVV10 single point, 92 runs: from 11 s (16 atoms, 128 k-points) to 3.2 min (32 atoms, 192 k-points) on 16 vCPUs, summing to 92 min.", "phonopy, phonon spectrum and thermal properties from given force constants (16 atoms): 2 s on 4 vCPUs (AMD EPYC).", "phonopy, phonon density of states from given force constants (16 atoms): 1 s on 4 vCPUs (AMD EPYC).", "phonopy, phonon dispersion from given force constants (16 atoms): 1 s on 4 vCPUs (AMD EPYC).", "Together these used 25 vCPU-hours."]}}